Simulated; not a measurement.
{"formula": "Ba2ZnF6", "space_group": "P2_1/c", "property": "Bader charges", "method": {"name": "r²SCAN, with Bader's analysis of the density", "program": "our DFT code", "known_error": "In our tests on over 100 crystals, our DFT code's and VASP's mean charges of an element differed by 0.01 e in the median, and by about 0.3 e at most, in perchlorates, where our DFT code's match a calculation with all the electrons."}, "notes": ["A Bader charge is not an oxidation state: in a salt it's usually smaller, and in an alloy it also counts how the atoms share the space.", "Our own script averages the atoms' charges, and gives any maximum of the density on a bond between two like atoms of a non-metal or metalloid to those atoms.", "The remaining notes are on the crystal's structure and ground state.", "The gap of a halide in r²SCAN is typically 25 to 35% too narrow, by our tests."], "caution": "The crystal's structure or ground state is in some doubt; see the notes after the results.", "structure": {"cell": {"a": 5.506, "b": 6.912, "c": 9.423, "beta": 121.16}, "sites": [["Ba", "4e", 0.2837, 0.0974, 0.7356], ["Zn", "2a", 0, 0, 0], ["F", "4e", 0.1484, 0.0366, 0.2415], ["F", "4e", 0.1956, 0.7296, 0.057], ["F", "4e", 0.3483, 0.1436, 0.0388]], "relaxed_in": "r²SCAN", "starting_structure": "a calculated one from the Alexandria database"}, "values": {"mean_charges_e": {"Ba": 1.73, "Zn": 1.47, "F": -0.82}, "mean_basin_volumes_Å3": {"Ba": 24.0, "Zn": 8.4, "F": 15.9}}, "ground_state": {"method": "r²SCAN", "program": "our DFT code", "energy_above_hull_meV_per_atom": 41, "magnetic_order": "none"}, "notes_on_the_results": {"notes": ["The remaining notes are on the crystal's structure and ground state.", "The crystal lies 41 meV per atom above another structure of this formula, one built by analogy with a form of Ba₂CuF₆, in space group Cmce.", "Another structure of this formula, one from the Materials Project in space group I4/mmm, lies 36 meV per atom below the crystal."]}, "run_times": {"this_property": ["Our DFT code, r²SCAN single point with Bader charges (18 atoms, 126 k-points): 11 s on 16 vCPUs (Intel Xeon)."]}}